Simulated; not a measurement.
{"formula": "Pb3CdF8", "space_group": "Pm-3m", "property": "spin–orbit splittings at the band edges", "method": {"name": "r²SCAN with spin–orbit coupling", "program": "dft", "known_error": "In our tests on 11 semiconductors with no atom heavier than tellurium, r²SCAN's split-off energies were typically 5% under the measured ones (in Carrier and Wei, arXiv:cond-mat/0403409), while its gaps are usually too narrow, and its spin splittings have had only one test against measurement (Sakano et al., arXiv:1205.3005)."}, "notes": ["The bands, and so the gap, were made self-consistent with spin–orbit coupling, with no atom moved.", "The crystal has an inversion, which with time reversal keeps every level twofold, so no band's spins are split.", "The remaining notes are on the crystal's structure and ground state.", "Without spin–orbit coupling, the gap in r²SCAN of a halide of Tl or Pb is typically about 10% too narrow.", "With spin–orbit coupling a gap in r²SCAN is usually too narrow, so it needn't be nearer the real one than the gap without."], "values": {"r²SCAN_gap_without_the_coupling_eV": 4.68, "r²SCAN_gap_with_the_coupling_eV": 4.43, "valence_top_at": "R", "conduction_bottom_at": "R", "valence_split_off_energy_eV": 0.01, "valence_spin_splitting_meV": 0, "valence_spin_splitting_coefficient_α_eV_Å": 0, "conduction_spin_splitting_meV": 0, "conduction_spin_splitting_coefficient_α_eV_Å": 0}, "structure": {"cell": {"a": 5.782}, "sites": [["Pb", "3c", 0, 0.5, 0.5], ["Cd", "1a", 0, 0, 0], ["F", "8g", 0.2386, 0.2386, 0.2386]], "relaxed_in": "r²SCAN", "starting_structure": "a calculated one from the Alexandria database"}, "ground_state": {"method": "r²SCAN", "program": "dft", "energy_above_hull_meV_per_atom": 14, "magnetic_order": "none"}, "notes_on_the_results": {"notes": ["Without the coupling, the valence edge at R is a threefold level. With it, the edge there is twofold, counting spins, and a fourfold level lies 9.8 meV lower, which is the split-off energy. The coupling has the reverse of its sign in p orbitals, so papers often give this energy a minus sign.", "Without the coupling, the conduction edge isn't a threefold level that lies clear of the other bands, so it gets no split-off energy."]}, "run_times": {"this_property": ["r²SCAN+SOC single point with band energies (12 atoms, 54 k-points, with a search for the band edges over many further k-points): 4 s on 16 vCPUs (AMD EPYC)."]}}